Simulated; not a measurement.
{"series": "S adatoms on faces of Ta", "what_changes": "the face", "about": "These values are gathered from the members' own records, and the series may have further members that aren't given here. A pair of members is compared in the methods that have both. The methods disagree on it if two put it in opposite orders, each by more than any stated margin, and it's otherwise too close to tell if one is within that margin. Signs are counted likewise. A percentage is null where the mean size is within the margin. Agreement between methods doesn't show that they're right.", "quantities": [{"quantity": "barrier for hopping, in the easiest direction, in eV", "methods_and_checks": ["Plane-wave PAW in the DFT code. Sites and paths were searched on a learned potential that was corrected to each member's first method, and were converged in every semilocal one, while any hybrid's values are single points. A barrier for hopping is the highest saddle on the lowest route that was found from the adatom's lowest site to a copy of it, less that site's energy. On flat faces, mostly of metals, r²SCAN+rVV10's barriers have a median error of 26% against 87 measurements, which misses our mark of 20%."], "members": [{"member": "Ta(100)", "r²SCAN+rVV10": 1.472, "PBEsol": 1.491, "RPBE": 1.158}, {"member": "Ta(110)", "r²SCAN+rVV10": 0.715, "PBEsol": 0.712, "RPBE": 0.63}], "agreement": {"margin": 0.02, "all methods": {"on_each_member's_sign": {"agree": 2, "disagree": 0}, "on_each_pair's_order": {"agree": 1, "disagree": 0}}, "PBEsol against r²SCAN+rVV10": {"on_each_member's_sign": {"agree": 2, "disagree": 0}, "on_each_pair's_order": {"agree": 1, "disagree": 0}, "mean_difference": 0.008, "mean_absolute_difference_as_percent_of_the_mean_size": 1.0, "mean_absolute_difference_in_changes_between_members_as_percent_of_their_mean_size": 2.9}, "RPBE against r²SCAN+rVV10": {"on_each_member's_sign": {"agree": 2, "disagree": 0}, "on_each_pair's_order": {"agree": 1, "disagree": 0}, "mean_difference": -0.2, "mean_absolute_difference_as_percent_of_the_mean_size": 18.2, "mean_absolute_difference_in_changes_between_members_as_percent_of_their_mean_size": 30.3}}}, {"quantity": "adsorption energy, in eV", "methods_and_checks": ["Plane-wave PAW in the DFT code. Sites and paths were searched on a learned potential that was corrected to each member's first method, and were converged in every semilocal one, while any hybrid's values are single points. An adsorption energy is from the clean slab and the free atom, and is negative where the atom binds. Against 26 measured adsorption energies of metal atoms, nearly all on metals, r²SCAN+rVV10's median error is 26% (0.53 eV; always guessing the measured median gives 15%), and it binds too strongly in 21. That misses our mark of 10%."], "members": [{"member": "Ta(100)", "r²SCAN+rVV10": -7.535, "PBEsol": -7.621, "RPBE": -6.602}, {"member": "Ta(110)", "r²SCAN+rVV10": -7.029, "PBEsol": -7.079, "RPBE": -6.224}], "agreement": {"margin": 0.02, "all methods": {"on_each_member's_sign": {"agree": 2, "disagree": 0}, "on_each_pair's_order": {"agree": 1, "disagree": 0}}, "PBEsol against r²SCAN+rVV10": {"on_each_member's_sign": {"agree": 2, "disagree": 0}, "on_each_pair's_order": {"agree": 1, "disagree": 0}, "mean_difference": -0.068, "mean_absolute_difference_as_percent_of_the_mean_size": 0.9, "mean_absolute_difference_in_changes_between_members_as_percent_of_their_mean_size": 7.1}, "RPBE against r²SCAN+rVV10": {"on_each_member's_sign": {"agree": 2, "disagree": 0}, "on_each_pair's_order": {"agree": 1, "disagree": 0}, "mean_difference": 0.869, "mean_absolute_difference_as_percent_of_the_mean_size": 11.9, "mean_absolute_difference_in_changes_between_members_as_percent_of_their_mean_size": 25.3}}}]}